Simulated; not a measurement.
{"formula": "BaO", "space_group": "Fm-3m", "property": "the electronic and static permittivities, Born charges and optical vibrations at Γ", "method": {"name": "the dielectric response, starting from the crystal as relaxed in r²SCAN", "program": "our DFT code", "run_in": "r²SCAN", "as_run": ["Our DFT code calculated the response to a field and the vibrations at Γ by perturbation theory in r²SCAN, for the relaxed crystal."], "by_quantity": ["birefringence: r²SCAN, of the electrons alone, at long wavelengths; in size", "refractive index: r²SCAN, of the electrons alone, at long wavelengths"], "in_general": "Perturbation theory gives the electronic permittivity and, except in most magnets, the Born charges. Where it can't take the ground state's functional, another stands in. Harmonic vibrations give the ions' part. Against measurements, r²SCAN's electronic permittivity was typically 5% off (HSE06's 2%), at worst 31% high or 66% low, and the top frequency 3%. Across 120 crystals, r²SCAN's static permittivity was typically 4% off below 20, and 21% above. Our DFT code gives the electrons' response and force constants. A repeat uses VASP. Our own scripts take slopes where runs give only forces or Berry phases, impose symmetry and sum rules, find the modes, and apply Gonze and Lee's formulas."}, "notes": ["Our DFT code calculated the response to a field and the vibrations at Γ by perturbation theory in r²SCAN, for the relaxed crystal."], "values": {"electronic_permittivity": 3.88, "static_permittivity": 59.3, "refractive_index": 1.97, "birefringence": 0, "lowest_optical_vibration_at_Γ_in_cm⁻¹": 103, "highest_vibration_at_Γ_without_the_longitudinal_shift_in_cm⁻¹": 103, "highest_vibration_at_Γ_with_the_longitudinal_shift_in_cm⁻¹": 404}, "structure": {"cell": {"a": 5.544}, "sites": [["Ba", "4a", 0, 0, 0], ["O", "4b", 0.5, 0.5, 0.5]], "relaxed_in": "r²SCAN", "starting_structure": "a measured one from the Crystallography Open Database"}, "notes_on_the_results": {"notes": ["Electronic permittivity ε∞, with the ions held: 3.88. Well below the gap and above the vibrations, the mean gives a refractive index of 1.970.", "Born charges in e, as means over directions: Ba +2.71, O −2.71.", "Static permittivity, with the ions free and the cell held: 59.3. The ions' part comes from the vibration at 103 cm⁻¹, whose kinetic energy is 90% O and 10% Ba.", "Optical vibrations at Γ, without the longitudinal shift, in cm⁻¹: 103* (×3). Those marked * are infrared-active. With the field that a long polar wave brings, the highest frequency in any direction is 404 cm⁻¹."]}, "run_times": {"this_calculation": ["Our DFT code, r²SCAN DFPT Γ-point phonons, permittivity and Born charges with their ground state (2 atoms, 7×7×7 k-mesh): 7 s on 4 vCPUs (AMD EPYC)."]}}